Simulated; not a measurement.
{"formula": "Ba2Pt4In3Bi", "space_group": "P-4m2", "property": "optical response and colour of a metal", "method": {"name": "r²SCAN", "program": "dft", "known_error": "In our tests on 21 metals, its reflectance near 633 nm missed the measured one by 4 percentage points in the median, but by 19 to 28 in copper, TiN and AuAl₂, and in an earlier test by 38 in VN."}, "notes": ["The spectrum is that of independent particles, without local fields or spin–orbit coupling. The free electrons' damping isn't calculated, but taken as 0.1 eV. The transitions between bands are smeared by 0.1 eV, and their lifetimes, which would smooth peaks and dips, are left out.", "A reflectance is a flat surface's at normal incidence, and the colour is that of its mirror reflection in daylight. They and ε are means over polarisations. The film is free-standing and has that mean ε, and the sunlight is AM1.5G. The sphere is far smaller than the wavelength, and a value for a range is a mean over photon energy.", "The lowest plasmon is taken as the first energy at which ε₁ rises through zero with an ε₂ under 2, or under 5 if that zero is sharp. The strongest peak of energy loss can lie far higher. Over 8 eV ε₁ often grazes zero, so the plasmon can be many eV wide, and another zero could have counted. Its energy hasn't been tested against measurement."], "values": {"unscreened_plasma_energy_of_free_electrons_eV": 3.8, "least_unscreened_plasma_energy_over_polarisations_eV": 1.97, "polarisation_of_plasmon_and_onset": "across c", "lowest_plasmon_eV": 10.54, "interband_onset_eV": null, "reflectance_percent": {"450 nm": 43, "550 nm": 58, "633 nm": 68, "650 nm": 69}, "permittivity_at_633_nm": {"ε1": -11, "ε2": 12}, "interband_ε2": {"0.5 eV": 69, "0.75 eV": 40, "1 eV": 39, "1.25 eV": 38, "1.5 eV": 26, "2 eV": 11, "3 eV": 6.7, "5 eV": 6.7}, "plasmonic_quality_−ε1/ε2_at_633_nm": 0.91, "colour_CIELAB": {"L*": 82, "a*": 1, "b*": 15, "C*": 15}, "sunlight_absorbed_by_an_opaque_piece_percent": 37, "daylight_through_a_10_nm_film_percent": 39, "width_of_hyperbolic_range_eV": 0.0, "absorption_of_a_small_sphere_in_water_um2_per_um3": {"400 to 700 nm": 28, "700 to 1350 nm": 4.1}, "mean_interband_ε2_from_800_to_2500_nm": 40}, "structure": {"cell": {"a": 4.86, "c": 10.581}, "sites": [["Ba", "2g", 0, 0.5, 0.2366], ["Pt", "1a", 0, 0, 0], ["Pt", "1b", 0.5, 0.5, 0], ["Pt", "2g", 0, 0.5, 0.6283], ["In", "1c", 0.5, 0.5, 0.5], ["In", "2g", 0, 0.5, 0.8833], ["Bi", "1d", 0, 0, 0.5]], "relaxed_in": "r²SCAN", "starting_structure": "a calculated one from the Alexandria database"}, "ground_state": {"method": "r²SCAN", "program": "dft", "energy_above_hull_meV_per_atom": 36, "magnetic_order": "none"}, "notes_on_the_results": {"notes": ["The free electrons' plasma energy is 3.80 eV (4.4 across c and 2.0 along c). The plasmon is given for light polarised across c, where the crystal conducts best. That polarisation's ε₁ first rises through zero at 4.11 eV, but with an ε₂ of 5.5 that is too damped to count as a plasmon. The lowest zero that is sharp, or has little loss, is the plasmon at 10.54 eV.", "For light polarised across c, the ε₂ of the transitions between bands is already over 1 at 0.3 eV, the lowest energy that is looked at, so no onset is given. A clear window, in which it stays under 1 just above the plasmon, is looked for only where the plasmon lies under 5 eV.", "At 633 nm, depending on the polarisation, it reflects 72% across c and 62% along c, a contrast of 10 points.", "The absorption of a small sphere of it in water has no strong, clear peak between 0.5 and 5 eV, but rises to 60 μm² per μm³ by 5 eV. The sphere's plasmon needs ε₁ near −3.5 and a small ε₂.", "From 2.81 eV to 4.10 eV, ε₁ is negative for one polarisation and positive for another, and that is the widest of several such stretches. But to count as hyperbolic it has to be larger in size than ε₂ in both, and no such range is 0.05 eV wide. Within that stretch it comes nearest at 3.06 eV, where ε is −2.2 + 7.1i across c and 1.9 + 6.2i along c."]}, "run_times": {"this_property": ["r²SCAN single point with independent-particle optics (10 atoms, 256 k-points, 128-point k-mesh for the optics, 176 bands, k·p interpolation between the k-points): 2.4 min on 4 vCPUs (AMD EPYC)."]}}